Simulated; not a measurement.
{"formula": "Ti3CoIr2", "space_group": "P4/mmm", "property": "plasma frequency and Fermi velocity", "method": {"name": "r²SCAN", "program": "The DFT code and BoltzTraP2 26.3.1", "known_error": "In our tests on 28 metals, its plasma frequencies missed the measured ones by 13% in the median and were mostly too high, most of all in the magnets Fe and FeSn, at 1.7 and 2.6 times the measured."}, "notes": ["BoltzTraP2 interpolated the bands from 546 irreducible k-points. The sums over the Fermi surface are at 300 K, without spin–orbit coupling. The plasma frequency is Drude's, unscreened. All electrons are taken to have one mean free path λ, which isn't calculated. Correlations that make electrons heavier are left out.", "These are the figures of the magnetic order that is given, and can change much with that order.", "The remaining notes are on the crystal's structure and ground state.", "r²SCAN puts the magnetic metals Cr, Fe and Co too low in energy beside many of their compounds, so one that has been made can seem unstable, most of all where that element is among its competing phases.", "r²SCAN can give a metal moments that are too large, or that the real one lacks, and can choose the wrong order."], "caution": "The crystal's structure or ground state is in some doubt; see the notes after the results.", "values": {"plasma_frequency_eV": 3.87, "rms_fermi_velocity_1e5_m_per_s": 3.46, "resistivity_times_mean_free_path_1e-16_ohm_m2": 12.5, "lowest_plasma_frequency_eV": 3.38, "highest_plasma_frequency_eV": 4.09, "resistivity_times_mean_free_path_along_best_axis_1e-16_ohm_m2": 11.8, "resistivity_times_mean_free_path_along_worst_axis_1e-16_ohm_m2": 14.2, "spin_polarisation_of_current_percent": -4}, "structure": {"cell": {"a": 2.97, "c": 9.778}, "sites": [["Ti", "1a", 0, 0, 0], ["Ti", "2g", 0, 0, 0.3457], ["Co", "1d", 0.5, 0.5, 0.5], ["Ir", "2h", 0.5, 0.5, 0.1786]], "relaxed_in": "r²SCAN", "starting_structure": "a calculated one from the Alexandria database"}, "ground_state": {"method": "r²SCAN", "program": "dft", "energy_above_hull_meV_per_atom": 47, "magnetic_order": "ferromagnetic", "kind_of_order_is_decided_in_this_method": false}, "notes_on_the_results": {"notes": ["The plasma frequency is 4.09 eV in the ab plane and 3.38 along c, with a root mean square of 3.87.", "The resistivity times λ is 11.8 × 10⁻¹⁶ Ω m² in the ab plane and 14.2 along c, with a harmonic mean of 12.5.", "The mean plasma frequency is 2.69 eV for the majority spin and 2.79 eV for the minority spin, which add in squares. In these sums the two spins have 0.32 and 0.36 states per eV and atom, with root-mean-square velocities of 3.50 and 3.43 × 10⁵ m/s. With one relaxation time, the current's spin polarisation is 4%, in favour of the minority spin.", "The remaining notes are on the crystal's structure and ground state.", "The magnetic order is undecided, since the lowest states are too close to rank with confidence."]}, "run_times": {"this_property": ["r²SCAN single point with band energies, 5 runs (6 atoms, 1,152 k-points, spin-polarised): from 12 s (bands at 98 k-points) to 21 s (bands at 546 k-points) on 16 vCPUs (AMD EPYC), summing to 85 s.", "BoltzTraP2, band interpolation and Boltzmann transport, 3 runs (6 atoms): from 6 s (13 bands, 98 irreducible k-points) to 10 s (15 bands, 546 irreducible k-points) on 4 vCPUs (AMD EPYC), summing to 23 s.", "Together these used 24 vCPU-minutes."]}}